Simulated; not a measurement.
{"film": "amorphous InGaZnO₄ of low density (5.53 g/cm³)", "defect": "an oxygen vacancy", "method": "Plane-wave PAW DFT in VASP 6.6.1, with the potentials In_d, Ga_d_GW, Zn, O and H, at 450 eV, in a periodic amorphous cell of about 72 metal atoms, made self-consistent at the one k-point (¼, ¼, ¼). Each run begins with a rough one in PBEsol, which in a charged cell gives a BRMIX warning, as it starts from neutral atoms. Every run is a single point at a structure that r²SCAN relaxed in our DFT code, in a cell that a learned potential had quenched. A defect's structure is a minimum from a search about one site. It needn't be the lowest there, nor its charge the stable one. The cell has one defect for about 100 O, and a uniform background cancels any charge. Its O are matched to the perfect film's by the least movement, which also names any vacant site, and a distance from the defect is from the nearest of that site and its H. r²SCAN and LAK are meta-GGAs, and HSE06 is a screened hybrid. A hyperfine coupling, as ESR or ENDOR sees it, is between the cell's one unpaired electron and a nucleus, with the atoms at rest, scalar relativity and no spin–orbit coupling. It has an isotropic (Fermi contact) part and a dipolar one, and its principal values include both. The core's polarisation is included for O, and left out for the metals. The nuclear g-factors are 5.586 for ¹H, −0.758 for ¹⁷O, 1.231 for ¹¹⁵In, 1.344 for ⁶⁹Ga and 0.350 for ⁶⁷Zn, from PySCF's table. An atom's spin is that within its own sphere, so the atoms' spins add up to less than one, and H's small sphere holds only about 37% of a neutral H atom's. The spread is the share of the atoms over which the spin lies, by the participation ratio of their spins' sizes. The pattern's standard deviation is that in field of all the ESR lines together, resolved splittings included, from the couplings of all the cell's In, Ga and H, taken as those isotopes, over all directions, at a g of 2 and in a much greater field. It isn't one line's width, and where one nucleus gives most of it, ESR may see separate lines. In, Ga and Zn count as bonded to O within 2.65, 2.35 and 2.5 Å, and to H within 2.45, 2.2 and 2.25, and H to O within 1.3.", "film's_making": "The film is modelled by 8 cubic, periodic and stoichiometric cells of 168 atoms, with no surface and no hydrogen of their own. A learned potential cooled each from a melt, at 10 K/ps from 1,900 to 700 K, in a swollen box that it then released, which left it less dense, with wider voids. r²SCAN relaxed the cells to zero pressure, though a cube keeps a shear stress of about 1 GPa, and aged them: it put a vacancy (neutral, and +2) or a proton at each O, or a hydride beside each metal atom, relaxed, undid that and relaxed again, and kept any form that was over 0.04 eV lower with no O–O or metal–metal bond. A wider search can still find lower ones. A sputtered or ALD film isn't made so, and its structure may differ.", "known_errors": "Such a form is almost never the stable one, and many sites have none. Of about 2,100, 99% lay over the mean of the two neighbouring charges in HSE06, and a neutral H atom by 1.7 to 3.2 eV. In eight small radicals in r²SCAN, each element's largest principal values were on average within 3% of those of PySCF with all electrons. In another, whose spin lies in a p orbital of O, r²SCAN's isotropic part there was 50% too large, and HSE06's 4%. At a Zn with spin in its d shell, the core's term that is left out can exceed the isotropic coupling. In six defects' cells in r²SCAN, four k-points moved the largest isotropic coupling by at most 3%, though in three the gap closed, so a larger cell, which wasn't tried, might not hold the electron so. LAK's and HSE06's values are at r²SCAN's structure, and would differ at their own. No second code has repeated a film.", "lab_check": "Against the largest principal values at ten nuclei, of interstitial Zn in ZnSe, H in CaF₂, muonium in MgO and the radicals ZnH, GaO and InO, HSE06's median miss was 5%, with eight within 30%, which passes our bars of 15% and three quarters. r²SCAN's was 5%, and LAK's 6%. But the only Ga and In among them, in GaO and InO, were 46 and 68% too small in HSE06, 30 and 44% in r²SCAN, and 10 and 12% in LAK. We found no measured coupling of a vacancy, or in a film.", "series": "Hyperfine couplings: oxygen vacancies in amorphous InGaZnO₄ of low density (5.53 g/cm³)", "cell": {"name": "cell 6, site 78", "atoms_with_no_defect": "In24 Ga24 Zn24 O96", "side_Å": 13.27, "film's_density_g/cm³": 5.53}, "charge": "+1", "metals_about_the_vacant_site_in_the_perfect_film": "In2Ga2", "atoms_within_4_Å_of_the_defect_or_described_below,_by_their_numbers_in_this_cell,_xyz_in_Å": "the vacant site: 0.00 0.00 0.00; Ga 27: -1.89 -0.38 0.05; In 20: 0.75 -1.96 0.24; O 91: 1.42 -1.03 -1.64; O 151: -1.94 1.50 0.08; Ga 31: 1.54 1.29 1.42; In 14: 1.32 1.01 -2.04; O 125: 1.92 -0.60 1.70; O 159: 2.07 1.81 -0.22; O 114: -0.07 1.66 2.33; O 154: -0.29 -1.93 2.22; O 85: -2.80 -0.88 -1.48; O 120: -0.16 2.42 -2.27; Ga 38: -1.31 2.92 -0.99; O 156: -2.83 -1.05 1.46; O 158: -0.57 -3.49 -0.17; Ga 30: 1.01 -1.24 3.29; In 1: -1.79 2.82 1.83; In 12: -4.60 0.07 -1.57", "electrons": "one more than O²⁻, OH⁻, H⁻ and H₂ need", "spin's_spread": {"r²SCAN": 0.051, "LAK": 0.049, "HSE06": 0.042}, "atom_with_the_most_spin_in_its_sphere": {"r²SCAN": "Ga 27", "LAK": "Ga 27", "HSE06": "Ga 27"}, "nuclei,_which_are_any_H_and_the_atoms_with_the_most_spin_or_contact_density": [{"nucleus": "⁶⁹Ga of atom 27", "neighbours": "O at 1.82, 1.84 and 1.88 Å; nearest metal In at 3.09 Å", "from_the_defect_Å": 1.93, "in_the_perfect_film": "O at 1.82, 1.86, 1.88 and 1.88 Å; nearest metal In at 3.15 Å", "moved_from_there_Å": 0.27, "spin_in_s,_p_and_d": {"r²SCAN": "0.077 0.094 0.008", "LAK": "0.080 0.094 0.007", "HSE06": "0.080 0.098 0.010"}, "isotropic_coupling_MHz": {"r²SCAN": 1475, "LAK": 1530, "HSE06": 1503}, "principal_values_MHz": {"r²SCAN": [1413, 1414, 1598], "LAK": [1463, 1464, 1663], "HSE06": [1439, 1440, 1632]}}, {"nucleus": "¹¹⁵In of atom 20", "neighbours": "O at 2.07, 2.17, 2.20, 2.24 and 2.32 Å; nearest metal Ga at 3.09 Å", "from_the_defect_Å": 2.11, "in_the_perfect_film": "O at 2.05, 2.17, 2.18, 2.21, 2.23 and 2.46 Å; nearest metal Zn at 3.11 Å", "moved_from_there_Å": 0.2, "spin_in_s,_p_and_d": {"r²SCAN": "0.031 0.024 0.011", "LAK": "0.030 0.025 0.010", "HSE06": "0.038 0.027 0.012"}, "isotropic_coupling_MHz": {"r²SCAN": 949, "LAK": 845, "HSE06": 1040}, "principal_values_MHz": {"r²SCAN": [914, 916, 1016], "LAK": [807, 810, 918], "HSE06": [1000, 1003, 1117]}}, {"nucleus": "¹⁷O of atom 151", "neighbours_(and_how_many_O_each_metal_has)": "Ga at 1.88 Å (3 O), Ga at 1.89 Å (4 O), In at 2.20 Å (5 O)", "from_the_defect_Å": 2.45, "in_the_perfect_film": "Ga at 1.88 Å (4 O), Ga at 1.89 Å (4 O), In at 2.18 Å (5 O)", "moved_from_there_Å": 0.39, "spin_in_s,_p_and_d": {"r²SCAN": "0.005 0.046 0.000", "LAK": "0.005 0.051 0.000", "HSE06": "0.005 0.044 0.000"}, "isotropic_coupling_MHz": {"r²SCAN": -46.1, "LAK": -48.1, "HSE06": -45.4}, "principal_values_MHz": {"r²SCAN": [-36.8, -36.9, -64.6], "LAK": [-38.4, -38.6, -67.3], "HSE06": [-36.1, -36.4, -63.6]}}, {"nucleus": "¹⁷O of atom 91", "neighbours_(and_how_many_O_each_metal_has)": "In at 2.09 Å (5 O), In at 2.20 Å (5 O), In at 2.23 Å (6 O), In at 2.30 Å (6 O)", "from_the_defect_Å": 2.4, "in_the_perfect_film": "In at 2.11 Å (6 O), In at 2.16 Å (6 O), In at 2.17 Å (6 O), In at 2.21 Å (6 O)", "moved_from_there_Å": 0.28, "spin_in_s,_p_and_d": {"r²SCAN": "0.007 0.041 0.000", "LAK": "0.007 0.046 0.000", "HSE06": "0.007 0.040 0.000"}, "isotropic_coupling_MHz": {"r²SCAN": -60.3, "LAK": -60.4, "HSE06": -63.9}, "principal_values_MHz": {"r²SCAN": [-52.0, -52.3, -76.5], "LAK": [-52.2, -52.2, -76.7], "HSE06": [-55.5, -55.9, -80.4]}}, {"nucleus": "¹¹⁵In of atom 12", "neighbours": "O at 2.02, 2.03, 2.05, 2.21 and 2.44 Å; nearest metal Ga at 3.14 Å", "from_the_defect_Å": 4.86, "in_the_perfect_film": "O at 2.03, 2.04, 2.04, 2.18 and 2.50 Å; nearest metal Ga at 3.11 Å", "moved_from_there_Å": 0.1, "spin_in_s,_p_and_d": {"r²SCAN": "0.004 0.003 0.000", "LAK": "0.004 0.003 0.000", "HSE06": "0.004 0.003 0.000"}, "isotropic_coupling_MHz": {"r²SCAN": 137, "LAK": 121, "HSE06": 119}, "principal_values_MHz": {"r²SCAN": [134, 134, 143], "LAK": [117, 117, 127], "HSE06": [116, 116, 125]}}, {"nucleus": "¹¹⁵In of atom 1", "neighbours": "O at 2.04, 2.06, 2.13, 2.20 and 2.23 Å; nearest metal Ga at 2.86 Å", "from_the_defect_Å": 3.81, "in_the_perfect_film": "O at 2.03, 2.07, 2.12, 2.18 and 2.25 Å; nearest metal Ga at 2.85 Å", "moved_from_there_Å": 0.14, "spin_in_s,_p_and_d": {"r²SCAN": "0.002 0.000 0.000", "LAK": "0.001 0.000 0.000", "HSE06": "0.002 0.000 0.000"}, "isotropic_coupling_MHz": {"r²SCAN": 54.4, "LAK": 39.8, "HSE06": 43.0}, "principal_values_MHz": {"r²SCAN": [53.5, 53.8, 55.9], "LAK": [39.0, 39.2, 41.2], "HSE06": [42.1, 42.3, 44.6]}}], "ESR_pattern's_standard_deviation_mT": {"whole": {"r²SCAN": 115.4, "LAK": 107.3, "HSE06": 123.5}, "without_the_nucleus_that_adds_most": {"r²SCAN": 61.7, "LAK": 63.0, "HSE06": 62.0}}, "run_times": ["r²SCAN single point with spin, and hyperfine couplings, in VASP (167 atoms): 2,904 s on 16 vCPUs (AMD EPYC).", "LAK single point with spin, and hyperfine couplings, in VASP (167 atoms): 2,736 s on 16 vCPUs (AMD EPYC).", "HSE06 single point with spin, and hyperfine couplings, in VASP (167 atoms): 3,549 s on 32 vCPUs (AMD EPYC)."]}